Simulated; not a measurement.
{"formula": "MgCd3Te4", "space_group": "I-42m", "property": "point defect", "of": {"defect": "Te vacancy"}, "method": {"name": "DD-RSH-CAM supercell at one k-point, with the atoms held where r²SCAN+rVV10 left them after a search in PBEsol, and corrected for its size", "program": "VASP 6.6.1, with our DFT code for the band gap and the permittivities, and pydefect 0.10.1 for the correction", "known_error": "Seven anion vacancies' levels were 0.2 eV from measured ones on average."}, "notes": ["Charges from +2 to 0 were calculated, in a supercell of 48 atoms whose images lie 12.2 Å apart. There, at one mean-value k-point, away from Γ, VASP relaxed seven defect structures with PBEsol, and then, with r²SCAN+rVV10, the best at each charge that the defect held. A relaxation stops, often at its first step in the second functional, once it is predicted to gain under 4 meV more in the first or 8 meV in the second, and that gain is counted. One that runs out of steps may have up to 50 meV left. The size correction (after Kumagai and Oba) uses a static permittivity of 9.5.", "VASP then ran DD-RSH-CAM on four of the defect's structures and on the perfect cell, with the atoms held. Those are the states that were stable in r²SCAN or might become so, and the hybrid hasn't tested any other charge. The valence-band top is the perfect cell's highest level, moved by r²SCAN's step from its k-point to the true top, and the gap of 2.5 eV is DD-RSH-CAM's by our DFT code. These values leave out spin–orbit coupling, which narrows the ground state's gap by 0.26 eV. DD-RSH-CAM's share of exact exchange falls from 100% at short range to 15% at long range, which is the inverse of the crystal's electronic permittivity, and is half way between at 0.4 Å.", "The remaining notes are on the crystal's structure and ground state.", "The gap in r²SCAN+rVV10 is typically 20 to 30% too narrow, by our tests.", "With spin–orbit coupling a gap in r²SCAN+rVV10 is usually too narrow, so it needn't be nearer the real one than the gap without."], "caution": "Some of these results are doubtful; see the notes after them.", "structure": {"cell": {"a": 6.497, "c": 12.993}, "sites": [["Mg", "2a", 0, 0, 0], ["Cd", "2b", 0, 0, 0.5], ["Cd", "4d", 0, 0.5, 0.25], ["Te", "8i", 0.2472, 0.2472, 0.1237]], "relaxed_in": "r²SCAN+rVV10", "starting_structure": "a calculated one from the Alexandria database"}, "values": {"host_band_gap_eV": 2.48, "stable_charges": null, "transition_levels": [{"charges": "+2/0", "above_valence_band_eV": 1.31, "below_conduction_band_eV": 1.17}]}, "ground_state": {"method": "r²SCAN+rVV10", "program": "our DFT code", "energy_above_hull_meV_per_atom": 2, "magnetic_order": "none"}, "notes_on_the_results": {"notes": ["The study in r²SCAN has these doubts. A separate search, for the crystal's doping limits, found this defect lower, with a formation energy at the valence-band top of 5.58 eV at a charge of −2. So which charges are stable isn't settled, nor is any level or energy that this undercuts. The hybrid ran only on its structures, so a level beside a charge of −2 isn't settled here either.", "As the Fermi level rises through the gap, the defect's charge seems to go from +2 to 0. (+2/0) lies 1.31 eV above the valence-band top and 1.17 eV below the conduction-band bottom. It takes more than one electron at once (negative U), and there the charge +1 lies 0.47 eV higher. No negative state was found to be stable in the gap.", "Counting from the valence-band top, the study from r²SCAN+rVV10's energies, in HSE06's gap of 2.0 eV, has (+2/0) at 0.91 eV. That puts (+2/0) 1.10 eV below HSE06's conduction-band bottom.", "At a charge of +2, its nearest Mg (at first 2.78 Å away) moves about 0.65 Å outwards, and its 3 nearest Cd (at first 2.82 Å away) move about 0.7 Å outwards. At a charge of 0, its nearest Mg (at first 2.78 Å away) moves about 0.35 Å outwards, and its 3 nearest Cd (at first 2.82 Å away) move by up to 0.6 Å outwards and 0.8 Å inwards.", "No run was made at a negative charge, since the search stops where PBEsol shows no level of the defect's own for more electrons, so such a state isn't ruled out."]}, "run_times": {"this_property": ["Our DFT code, r²SCAN DFPT permittivity and Born charges with their ground state (8 atoms, 75 k-points, 7×7×7 k-mesh for the density and further k-points of its own for the field's response): 45 s on 16 vCPUs (AMD EPYC).", "Our DFT code, RPA@r²SCAN dielectric matrix at one q-point with its ground state (8 atoms, 4 k-points, 1,144 empty bands, 150 eV screening cutoff): 30 s on 16 vCPUs (AMD EPYC).", "Our DFT code, DD-RSH-CAM single point (8 atoms, 32 k-points): 42 s on 16 vCPUs (AMD EPYC).", "Our DFT code, DD-RSH-CAM's screened stand-in single point with band energies (8 atoms, 32 k-points, bands at 1 k-point): 49 s on 16 vCPUs (AMD EPYC).", "Our DFT code, r²SCAN single point, 2 runs (8 atoms): 9 s (32 k-points) and 12 s (147 k-points) on 4 vCPUs (AMD EPYC).", "Our DFT code, r²SCAN single point with band energies, 3 runs (8 atoms): from 8 s (32 k-points, bands at 10 k-points) to 14 s (32 k-points, bands at 39 k-points) on 4 vCPUs (AMD EPYC), summing to 33 s.", "Our DFT code, HSE06 single point with band energies (8 atoms, 32 k-points, bands at 1 k-point): 45 s on 16 vCPUs (AMD EPYC).", "Our DFT code, r²SCAN DFPT Γ-point phonons, permittivity and Born charges with their ground state (8 atoms, 75 k-points, 7×7×7 k-mesh for the density and further k-points of its own for the field's response): 57 s on 16 vCPUs (AMD EPYC).", "pydefect, finite-size charge corrections, 12 runs: 2 to 3 s each on 4 vCPUs, summing to 25 s.", "Its runs, timed or not, include those on the perfect crystal, and the semilocal search for the defect's structures."]}}